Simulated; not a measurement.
{"formula": "Nb3Si", "space_group": "Pm-3n", "property": "surface energy and work function", "of": {"face": "(1 1 0)", "terminations": ["Si, with Nb at 0.90 Å beneath it as cut", "Nb, with Nb at 0.90 Å and Nb at 1.80 Å beneath it as cut"]}, "method": {"name": "r²SCAN on a slab", "program": "dft", "known_error": "In our r²SCAN tests, work functions were 0.2 eV too low on average and up to 0.7 (37 faces of 16 crystals), and five elements' mean surface energies within 21% of measurement; compounds' are untested."}, "notes": ["The surface stress is rough: in our test on one face of a metal, it went from 0.8 to 1.9 N/m with the mesh and the thickness.", "The slab's two sides differ, so its energy and stress are their means, and any pair of numbers is in the order of the terminations.", "The slab is bare and stoichiometric. A learned potential (PET-OMat) chose its cut and starting positions, from which r²SCAN relaxed it, with its middle held. A reconstruction may have been missed, and no other thickness was tried.", "The remaining notes are on the crystal's structure and ground state.", "A real form can lie above another if it is made at high pressure or temperature. DFT can also misrank two forms, as r²SCAN puts rutile above anatase, and hcp Co above bcc."], "caution": "The crystal's structure or ground state is in some doubt; see the notes after the results.", "values": {"mean_surface_energy_J_per_m2": 2.18, "work_function_eV": [4.74, 3.64], "mean_tensile_surface_stress_averaged_over_directions_N_per_m": 2.1, "outer_atoms_move_out_from_slab_middle_A": [{"Si": -0.32}, {"Nb": -0.16}]}, "structure": {"cell": {"a": 5.098}, "sites": [["Nb", "6c", 0.25, 0, 0.5], ["Si", "2a", 0, 0, 0]], "relaxed_in": "r²SCAN", "starting_structure": "a calculated one from the Materials Project", "slab": {"atoms": 24, "thickness_A": 10.8, "surface_cell": {"a": 5.1, "b": 7.21, "gamma": 90.0}}}, "ground_state": {"method": "r²SCAN", "program": "dft", "energy_above_hull_meV_per_atom": 84, "magnetic_order": "none"}, "notes_on_the_results": {"notes": ["The cut breaks 32.7 Nb–Si (2.85 Å) and 27.2 Nb–Nb (2.55 to 3.12 Å) bonds per nm², for the two new faces together.", "Another cut of this face gives 2.26 J/m², as the mean of its two sides.", "The remaining notes are on the crystal's structure and ground state.", "Another structure of this formula, a measured one (COD 2106741) in space group P4_2/n, lies 74 meV per atom below the crystal."]}, "run_times": {"this_property": ["The learned potential PET-OMat, first guess at the structure, which DFT may not use (8 atoms): 10 s on 4 vCPUs (AMD EPYC).", "The learned potential PET-OMat, screening and relaxations of candidate slabs, 3 runs (at most 112 atoms): from 40 s (1 face) to 73 s (8 faces) on 16 vCPUs (AMD EPYC), summing to 2.7 min.", "r²SCAN relaxation in a fixed cell, 3 runs (cell with vacuum): from 24 s (40 atoms, 25 k-points, 7 steps) to 1.8 min (48 atoms, 24 k-points, 5 steps) on 16 vCPUs (AMD EPYC), summing to 2.7 min.", "r²SCAN relaxation in a fixed cell (24 atoms, 64 k-points, cell with vacuum, 6 steps): 2.1 min on 4 vCPUs (Intel Xeon 6975P-C).", "r²SCAN relaxation in a fixed cell, 2 runs (cell with vacuum): 4 s (24 atoms, 40 k-points, 5 steps) and 7 s (48 atoms, 32 k-points, 8 steps) on one H100 GPU.", "r²SCAN single point, 7 runs: from 24 s (8 atoms, 1,573 k-points) to 89 s (8 atoms, 1,792 k-points) on 4 vCPUs, summing to 7.5 min.", "r²SCAN single point, 5 runs: from 16 s (16 atoms, 832 k-points) to 1.9 min (48 atoms, 44 k-points, cell with vacuum) on 16 vCPUs, summing to 5.1 min.", "Together these used 3.4 vCPU-hours and 11 s of an H100.", "These runs were for 6 cuts of its faces together."]}}